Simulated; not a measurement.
{"reaction": "[Ta(OMe)5]2 → 2 Ta(OMe)5", "what": "Splitting the dimer of pentamethoxotantalum, in the gas", "ligands": {"OMe": "methoxo"}, "about": "Each species is calculated as one uncharged molecule in vacuum, in its lowest form found, whatever its form in a real solid, liquid or vapour. Molecules are chosen to fill series, and some have never been made.", "series": ["Splitting the dimer of M(OMe)5, in the gas", "Splitting the dimer of TaZ5, in the gas"], "method": {"program": "The DFT code, in Gaussian basis sets, with all electrons and scalar relativity (X2C).", "structures": "Shapes, conformers and spins were searched with the learned potential OrbMol-v2. The lowest few of each spin were then relaxed in PBE0-D3(BJ), which also gave the harmonic vibrations. That used x2c-TZVPPall on C and H, and the energies' basis on other atoms.", "energies": "Single points on those structures, each with a search for lower electronic states, in x2c-TZVPPall (quadruple zeta from K on) with added diffuse functions, and with no counterpoise correction. Open shells are unrestricted, and so is a singlet where that lowers it. Each species has the spin that is lowest in ωB97M-V, which is the main method. ωB97M(2) is a double hybrid.", "thermal_terms": "An ideal gas at 1 bar, of rigid rotors with PBE0-D3(BJ)'s unscaled harmonic vibrations. The entropy of modes under about 100 cm⁻¹ is damped by Grimme's formula. Only one conformer counts, so entropies and free energies of floppy molecules are rough. All the methods share these terms, and the spin–orbit shift.", "charges_and_bond_orders": "Intrinsic charges and spin populations come from the DFT code's own form of intrinsic atomic orbitals, and bond orders are Wiberg–Mayer indices in similar orbitals.", "spin_orbit_coupling": "Its shift is that of self-consistent two-component PBE0, in a triple-zeta basis with spin–orbit core potentials on heavy atoms. A light degenerate radical has its first-order lowering instead, and a free F, Cl or Br atom has its hydride's shift plus that lowering (an atom's from the DFT code's built-in PBE atom)."}, "check_against_measurements": "This reaction counts as unchecked, as the check had too few cases like it. On 20 measured enthalpies of splitting dimers (halides of Li, Na, K, Al, Ga, In, Sn and Fe, and Al2Me6), ωB97M-V is off by a mean of 5 kJ/mol (3.1%), and passes the marks that were set beforehand.", "check_of_the_search": "Of 139 random reactions that were searched again, with 2.5 times the effort and other random starts, 0 of 263 species and 2 of 32 saddles came out over 4 kJ/mol lower. The largest fall in a barrier was 41 kJ/mol (13%). The reaction enthalpies moved by a mean of 0.1 kJ/mol (0.04%). That leaves out 1 whose repeat hadn't ended.", "products_less_reactants": {"enthalpy_at_298_K_kJ_per_mol": {"ωB97M-V": 161.9, "PBE0-D3(BJ)": 139.7, "r²SCAN-D4": 144.1, "ωB97M(2)": 168.6}, "agreement": "The 4 values agree on its sign. They span 29 kJ/mol, or 18% of ωB97M-V's.", "its_parts_kJ_per_mol": {"ωB97M-V electronic energy": 169.4, "spin–orbit shift": -0.8, "PBE0-D3(BJ) zero-point energy": -8.7, "heating to 298 K": 2.1}, "PBE0-D3(BJ)_entropy_at_298_K_J_per_mol_K": 244, "ωB97M-V_Gibbs_energy_at_1_bar_kJ_per_mol": {"298 K": 89, "500 K": 41, "700 K": -6}, "D3(BJ)_dispersion's_part_of_PBE0's_value_kJ_per_mol": 55.8}, "ceilings_on_the_rate": {"method": "A rough ceiling, as no path was searched: the equilibrium constant, times the rate at which the two products would rejoin if every collision of hard spheres 5 Å across did so, and at most kT/h. A barrier to rejoining, a change of spin or the need to line up makes the real rate lower, perhaps by powers of ten. It's the forward rate alone, in the high-pressure limit, so a small molecule at a reactor's pressure can be far slower, and a surface far faster. The rates aren't checked against measurements, and an error of 10 kJ/mol changes one 8-fold at 300 °C. The methods share their entropies, whose error can be tenfold too, and isn't in the spread.", "200 °C": {"log10_of_the_rate_per_s": {"ωB97M-V": 4.0, "PBE0-D3(BJ)": 6.4, "r²SCAN-D4": 6.0, "ωB97M(2)": 3.3}, "spread_across_methods_in_powers_of_ten": 3.2, "in_ωB97M-V": {"set_by": "the products' parting", "ΔH_kJ_per_mol": 160, "log10_of_the_prefactor_of_exp(−ΔH/RT)_per_s": 21.6}}, "300 °C": {"log10_of_the_rate_per_s": {"ωB97M-V": 7.0, "PBE0-D3(BJ)": 9.0, "r²SCAN-D4": 8.6, "ωB97M(2)": 6.4}, "spread_across_methods_in_powers_of_ten": 2.6, "in_ωB97M-V": {"set_by": "the products' parting", "ΔH_kJ_per_mol": 158, "log10_of_the_prefactor_of_exp(−ΔH/RT)_per_s": 21.4}}, "400 °C": {"log10_of_the_rate_per_s": {"ωB97M-V": 9.1, "PBE0-D3(BJ)": 10.8, "r²SCAN-D4": 10.5, "ωB97M(2)": 8.6}, "spread_across_methods_in_powers_of_ten": 2.2, "in_ωB97M-V": {"set_by": "the products' parting", "ΔH_kJ_per_mol": 156, "log10_of_the_prefactor_of_exp(−ΔH/RT)_per_s": 21.2}}}, "species": [{"species": "[Ta(OMe)5]2", "name": "pentamethoxotantalum dimer", "formula": "C10H30O10Ta2", "spin": "singlet", "starts_relaxed": {"by the learned potential": 80, "by DFT, until clearly higher": 3}, "in_PBE0-D3(BJ)": {"bonds_to_the_centre": [{"ligand": "OMe", "count": 4, "distances_Å": {"Ta–O": 1.915}, "bond_order": 0.91, "relaxed_force_constant_N_per_m": 325, "ligand's_intrinsic_charge_e": -0.37}, {"ligand": "OMe", "count": 2, "distances_Å": {"Ta–O": 1.888}, "bond_order": 0.97, "relaxed_force_constant_N_per_m": 378, "ligand's_intrinsic_charge_e": -0.33}, {"ligand": "OMe", "count": 1, "distances_Å": {"Ta–O": 1.905}, "bond_order": 0.93, "relaxed_force_constant_N_per_m": 337, "ligand's_intrinsic_charge_e": -0.35}, {"ligand": "OMe", "count": 1, "binds": "bridging", "distances_Å": {"Ta–O": [2.121, 2.146]}, "sum_of_those_bonds'_orders": 0.86, "ligand's_intrinsic_charge_e": -0.41}, {"ligand": "OMe", "count": 1, "distances_Å": {"Ta–O": 1.927}, "bond_order": 0.87, "relaxed_force_constant_N_per_m": 281, "ligand's_intrinsic_charge_e": -0.39}, {"ligand": "OMe", "count": 1, "binds": "bridging", "distances_Å": {"Ta–O": [2.124, 2.135]}, "sum_of_those_bonds'_orders": 0.87, "ligand's_intrinsic_charge_e": -0.4}], "angles_degrees": {"O–Ta–O": [70, 85, 87, 88, 90, 91, 92, 94, 96, 105, 161, 164, 172]}, "distance_between_the_centres_Å": 3.475, "bond_order_between_the_centres": 0.0, "centre's_charge_e": {"intrinsic": 1.83, "Bader": 3.06}, "dipole_moment_D": 0.71, "highest_filled_level_eV": -7.32, "orbital_gap_eV": 6.98, "zero_point_energy_kJ_per_mol": 1107.6, "entropy_at_298_K_J_per_mol_K": 919, "strongest_harmonic_infrared_bands_[cm⁻¹,km/mol]": [[503, 376], [1157, 509], [1171, 604], [1190, 472], [1196, 650]], "atoms_Å": "Ta 0.000 0.000 0.000; C 0.571 1.826 -2.402; O 0.933 1.022 -1.324; H 0.582 1.252 -3.336; H 1.285 2.648 -2.504; H -0.430 2.248 -2.270; C 0.316 1.550 2.637; O -0.295 1.189 1.437; H 1.291 1.063 2.737; H -0.313 1.259 3.484; H 0.454 2.634 2.669; C -2.500 0.082 -1.951; O -1.645 0.357 -0.892; H -2.240 0.684 -2.829; H -2.450 -0.977 -2.221; H -3.531 0.322 -1.672; C 0.878 -2.004 -2.304; O 0.103 -1.817 -1.138; H 0.282 -2.505 -3.070; H 1.215 -1.039 -2.682; H 1.758 -2.617 -2.090; C 2.916 -1.095 0.339; O 1.696 -0.537 0.693; H 2.809 -2.170 0.158; H 3.644 -0.953 1.143; H 3.307 -0.620 -0.568; Ta -0.804 -3.381 -0.029; C -1.530 -5.374 2.222; O -1.797 -4.435 1.229; H -1.841 -4.994 3.202; H -2.092 -6.292 2.023; H -0.465 -5.624 2.267; C 0.990 -5.412 -1.503; O -0.143 -4.633 -1.280; H 0.710 -6.468 -1.541; H 1.450 -5.146 -2.460; H 1.722 -5.267 -0.702; C 1.207 -3.326 2.346; O 0.764 -3.635 1.063; H 1.418 -2.256 2.429; H 2.121 -3.885 2.572; H 0.455 -3.582 3.100; C -2.194 -1.279 1.771; O -1.008 -1.562 1.050; H -2.597 -2.201 2.192; H -2.941 -0.826 1.114; H -1.970 -0.579 2.577; C -3.859 -3.204 -0.716; O -2.489 -3.047 -0.859; H -4.356 -2.230 -0.643; H -4.270 -3.731 -1.583; H -4.084 -3.785 0.185"}}, {"species": "Ta(OMe)5", "name": "pentamethoxotantalum", "formula": "C5H15O5Ta", "spin": "singlet", "starts_relaxed": {"by the learned potential": 40, "by DFT, until clearly higher": 1}, "in_PBE0-D3(BJ)": {"bonds_to_the_centre": [{"ligand": "OMe", "count": 3, "distances_Å": {"Ta–O": 1.904}, "bond_order": 0.92, "relaxed_force_constant_N_per_m": 350, "ligand's_intrinsic_charge_e": -0.35}, {"ligand": "OMe", "count": 1, "distances_Å": {"Ta–O": 1.887}, "bond_order": 0.95, "relaxed_force_constant_N_per_m": 383, "ligand's_intrinsic_charge_e": -0.35}, {"ligand": "OMe", "count": 1, "distances_Å": {"Ta–O": 1.918}, "bond_order": 0.88, "relaxed_force_constant_N_per_m": 325, "ligand's_intrinsic_charge_e": -0.38}], "angles_degrees": {"O–Ta–O": [86, 87, 89, 90, 92, 95, 118, 119, 123, 172]}, "centre's_charge_e": {"intrinsic": 1.85, "Bader": 3.02}, "dipole_moment_D": 0.89, "highest_filled_level_eV": -7.66, "orbital_gap_eV": 7.36, "zero_point_energy_kJ_per_mol": 549.5, "entropy_at_298_K_J_per_mol_K": 581, "strongest_harmonic_infrared_bands_[cm⁻¹,km/mol]": [[1147, 680], [1176, 449], [1187, 394], [1192, 278], [3017, 293]], "atoms_Å": "Ta 0.000 0.000 0.000; C 2.326 -1.004 1.881; O 1.570 -0.782 0.740; H 2.139 -2.003 2.288; H 2.079 -0.262 2.649; H 3.392 -0.925 1.646; C -0.458 -3.018 0.269; O -0.843 -1.714 -0.057; H -0.997 -3.358 1.159; H 0.617 -3.080 0.463; H -0.705 -3.690 -0.558; C 0.471 1.318 -2.729; O 0.843 0.638 -1.564; H 0.648 0.682 -3.600; H -0.587 1.595 -2.697; H 1.074 2.224 -2.833; C -3.064 0.411 -0.578; O -1.705 0.696 -0.536; H -3.591 0.889 0.255; H -3.226 -0.671 -0.516; H -3.500 0.779 -1.511; C -0.883 2.140 2.018; O -0.048 1.123 1.544; H -0.302 3.054 2.171; H -1.690 2.352 1.310; H -1.320 1.846 2.976"}}], "notes_on_the_results": {"remarks": ["The dimer is bridged by 2 OMe."]}, "run_times": ["search over shapes, conformers and spins, with the learned potential OrbMol-v2, 2 runs (26 to 52 atoms): 516 to 3,265 s each on 4 vCPUs (AMD EPYC).", "PBE0-D3(BJ) relaxations and vibrations, in the DFT code (52 atoms): 1,397 s on 32 vCPUs (AMD EPYC).", "single points in four functionals, with PBE0's charges and bond orders, in the DFT code (52 atoms): 459 s on 32 vCPUs (AMD EPYC).", "PBE0-D3(BJ) relaxations and vibrations, in the DFT code (26 atoms): 207 s on 16 vCPUs (AMD EPYC).", "single points in four functionals, with PBE0's charges and bond orders, in the DFT code (26 atoms): 91 s on 16 vCPUs (AMD EPYC).", "PBE0 single points without and with spin–orbit coupling, in the DFT code (52 atoms): 41 s on 32 vCPUs (AMD EPYC).", "PBE0 single points without and with spin–orbit coupling, in the DFT code (26 atoms): 17 s on 8 vCPUs (AMD EPYC)."]}